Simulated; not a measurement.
{"series": "Wet etching by peracetic acid, as an oxidant, with 3 further water molecules: Ge(GeH₃)–H, with H or F on the centre", "what_changes": "the number of F groups on the centre", "about": "These values are gathered from the members' own records, and the series may have further members that aren't given here. A pair of members is compared in the methods that have both. The methods disagree on it if two put it in opposite orders, each by more than any stated margin, and it's otherwise too close to tell if one is within that margin. Signs are counted likewise. A percentage is null where the mean size is within the margin. Agreement between methods doesn't show that they're right.", "quantities": [{"quantity": "the free-energy barrier at 25 °C, in kJ/mol, as the largest rise from the separate reactants, their complex or an intermediate", "methods_and_checks": ["Each cluster is a free molecule, whose name gives the bond that breaks after a dash, or as atoms 1 and 2 of its SMILES, and one step's rate isn't a film's etch rate. The functionals' values are def2-TZVPD single points by PySCF 2.15.1, in SMD water unless another continuum is named, on B3LYP-D4's structures, which a learned potential proposed, and with B3LYP-D4's vibrations. Any CCSD(T) is Psi4 1.11's DLPNO, with MP2's correction to the basis limit and ωB97M-V's solvation. The separate reactants are the cluster alone, and the etchant with its waters, each at 1 mol/L but for water, which is pure. Every method's barrier is along the path whose top is the lowest found by ωB97M-V, though it may start from a minimum beside that path, and every method's highest free energy is on that same path, which needn't be the lowest by the other methods. These calculations missed their check against measurements. ωB97M-V's barriers are 13 kJ/mol (17%) off on average for molecules in water, and order 49 of 53 clearly different pairs rightly, but its differences are about as far off as the measured ones are large. Against films' etch rates it's 27 kJ/mol (30%) off for Si, Ge and their compounds, and 44 (54%) too low for metals' oxides. It orders only 24 of 35 clear pairs of films rightly, and wrongly makes nitride faster than silica in dilute HF, and Ge slower than Si in H₂O₂.", "In our oxidations by peroxides, ωB97M-V is on average 14 kJ/mol (about 12% of the barrier) above CCSD(T) at 100 highest saddles whose O–O is over 1.7 Å, by up to 49, but on average level with it at 292 shorter ones. So a barrier with a long O–O is probably too high, and its choice between two mechanisms with unlike O–O lengths is unreliable.", "The products' complex is the lowest oxidised form that was found, which may lie further steps beyond the last saddle."], "members": [{"member": "GeH₂(GeH₃)–H", "note": "Oxidation in one step. Its record lists a doubt.", "ωB97M-V": 130.2, "PBE0-D3(BJ)": 100.4, "r²SCAN-D4": 68.3, "LC-ωPBE-D3(BJ)": 149.3, "ωB97M-V in C-PCM": 145.7}, {"member": "GeH(GeH₃)F–H", "note": "Oxidation in several steps. Its record lists a doubt.", "ωB97M-V": 133.4, "PBE0-D3(BJ)": 105.5, "r²SCAN-D4": 65.9, "LC-ωPBE-D3(BJ)": 156.2, "ωB97M-V in C-PCM": 135.5}, {"member": "Ge(GeH₃)F₂–H", "note": "Oxidation in several steps.", "ωB97M-V": 126.8, "PBE0-D3(BJ)": 105.7, "r²SCAN-D4": 68.6, "LC-ωPBE-D3(BJ)": 147.0, "ωB97M-V in C-PCM": 131.1}], "agreement": {"margin": 4.0, "all methods": {"on_each_member's_sign": {"agree": 3, "disagree": 0}, "on_each_pair's_order": {"agree": 0, "disagree": 2, "too_close_to_tell": 1}}, "PBE0-D3(BJ) against ωB97M-V": {"on_each_member's_sign": {"agree": 3, "disagree": 0}, "on_each_pair's_order": {"agree": 0, "disagree": 0, "too_close_to_tell": 3}, "mean_difference": -26.3, "mean_absolute_difference_as_percent_of_the_mean_size": 20.2, "mean_absolute_difference_in_changes_between_members_as_percent_of_their_mean_size": 131.8}, "r²SCAN-D4 against ωB97M-V": {"on_each_member's_sign": {"agree": 3, "disagree": 0}, "on_each_pair's_order": {"agree": 0, "disagree": 0, "too_close_to_tell": 3}, "mean_difference": -62.5, "mean_absolute_difference_as_percent_of_the_mean_size": 48.1, "mean_absolute_difference_in_changes_between_members_as_percent_of_their_mean_size": 140.9}, "LC-ωPBE-D3(BJ) against ωB97M-V": {"on_each_member's_sign": {"agree": 3, "disagree": 0}, "on_each_pair's_order": {"agree": 1, "disagree": 0, "too_close_to_tell": 2}, "mean_difference": 20.7, "mean_absolute_difference_as_percent_of_the_mean_size": 15.9, "mean_absolute_difference_in_changes_between_members_as_percent_of_their_mean_size": 56.1}, "ωB97M-V in C-PCM against ωB97M-V": {"on_each_member's_sign": {"agree": 3, "disagree": 0}, "on_each_pair's_order": {"agree": 1, "disagree": 0, "too_close_to_tell": 2}, "mean_difference": 7.3, "mean_absolute_difference_as_percent_of_the_mean_size": 5.6, "mean_absolute_difference_in_changes_between_members_as_percent_of_their_mean_size": 203.0}}}, {"quantity": "the path's highest free energy above the separate reactants at 25 °C, in kJ/mol", "methods_and_checks": ["Each cluster is a free molecule, whose name gives the bond that breaks after a dash, or as atoms 1 and 2 of its SMILES, and one step's rate isn't a film's etch rate. The functionals' values are def2-TZVPD single points by PySCF 2.15.1, in SMD water unless another continuum is named, on B3LYP-D4's structures, which a learned potential proposed, and with B3LYP-D4's vibrations. Any CCSD(T) is Psi4 1.11's DLPNO, with MP2's correction to the basis limit and ωB97M-V's solvation. The separate reactants are the cluster alone, and the etchant with its waters, each at 1 mol/L but for water, which is pure. Every method's barrier is along the path whose top is the lowest found by ωB97M-V, though it may start from a minimum beside that path, and every method's highest free energy is on that same path, which needn't be the lowest by the other methods. These calculations missed their check against measurements. ωB97M-V's barriers are 13 kJ/mol (17%) off on average for molecules in water, and order 49 of 53 clearly different pairs rightly, but its differences are about as far off as the measured ones are large. Against films' etch rates it's 27 kJ/mol (30%) off for Si, Ge and their compounds, and 44 (54%) too low for metals' oxides. It orders only 24 of 35 clear pairs of films rightly, and wrongly makes nitride faster than silica in dilute HF, and Ge slower than Si in H₂O₂.", "In our oxidations by peroxides, ωB97M-V is on average 14 kJ/mol (about 12% of the barrier) above CCSD(T) at 100 highest saddles whose O–O is over 1.7 Å, by up to 49, but on average level with it at 292 shorter ones. So a barrier with a long O–O is probably too high, and its choice between two mechanisms with unlike O–O lengths is unreliable.", "The products' complex is the lowest oxidised form that was found, which may lie further steps beyond the last saddle."], "members": [{"member": "GeH₂(GeH₃)–H", "ωB97M-V": 130.2, "PBE0-D3(BJ)": 100.4, "r²SCAN-D4": 68.3, "LC-ωPBE-D3(BJ)": 149.3, "ωB97M-V in C-PCM": 145.7}, {"member": "GeH(GeH₃)F–H", "ωB97M-V": 133.4, "PBE0-D3(BJ)": 105.5, "r²SCAN-D4": 65.9, "LC-ωPBE-D3(BJ)": 156.2, "ωB97M-V in C-PCM": 135.5}, {"member": "Ge(GeH₃)F₂–H", "ωB97M-V": 126.8, "PBE0-D3(BJ)": 105.7, "r²SCAN-D4": 68.6, "LC-ωPBE-D3(BJ)": 147.0, "ωB97M-V in C-PCM": 131.1}], "agreement": {"margin": 4.0, "all methods": {"on_each_member's_sign": {"agree": 3, "disagree": 0}, "on_each_pair's_order": {"agree": 0, "disagree": 2, "too_close_to_tell": 1}}, "PBE0-D3(BJ) against ωB97M-V": {"on_each_member's_sign": {"agree": 3, "disagree": 0}, "on_each_pair's_order": {"agree": 0, "disagree": 0, "too_close_to_tell": 3}, "mean_difference": -26.3, "mean_absolute_difference_as_percent_of_the_mean_size": 20.2, "mean_absolute_difference_in_changes_between_members_as_percent_of_their_mean_size": 131.8}, "r²SCAN-D4 against ωB97M-V": {"on_each_member's_sign": {"agree": 3, "disagree": 0}, "on_each_pair's_order": {"agree": 0, "disagree": 0, "too_close_to_tell": 3}, "mean_difference": -62.5, "mean_absolute_difference_as_percent_of_the_mean_size": 48.1, "mean_absolute_difference_in_changes_between_members_as_percent_of_their_mean_size": 140.9}, "LC-ωPBE-D3(BJ) against ωB97M-V": {"on_each_member's_sign": {"agree": 3, "disagree": 0}, "on_each_pair's_order": {"agree": 1, "disagree": 0, "too_close_to_tell": 2}, "mean_difference": 20.7, "mean_absolute_difference_as_percent_of_the_mean_size": 15.9, "mean_absolute_difference_in_changes_between_members_as_percent_of_their_mean_size": 56.1}, "ωB97M-V in C-PCM against ωB97M-V": {"on_each_member's_sign": {"agree": 3, "disagree": 0}, "on_each_pair's_order": {"agree": 1, "disagree": 0, "too_close_to_tell": 2}, "mean_difference": 7.3, "mean_absolute_difference_as_percent_of_the_mean_size": 5.6, "mean_absolute_difference_in_changes_between_members_as_percent_of_their_mean_size": 203.0}}}, {"quantity": "the free energy of the whole reaction with the neutral reagent, between separate molecules with no explicit water at 25 °C, in kJ/mol", "methods_and_checks": ["Each cluster is a free molecule, whose name gives the bond that breaks after a dash, or as atoms 1 and 2 of its SMILES, and one step's rate isn't a film's etch rate. The functionals' values are def2-TZVPD single points by PySCF 2.15.1, in SMD water unless another continuum is named, on B3LYP-D4's structures, which a learned potential proposed, and with B3LYP-D4's vibrations. Any CCSD(T) is Psi4 1.11's DLPNO, with MP2's correction to the basis limit and ωB97M-V's solvation. The separate reactants are the cluster alone, and the etchant with its waters, each at 1 mol/L but for water, which is pure.", "Against eight measured equilibria, ωB97M-V's net reactions are 28 kJ/mol (109%) too favourable for the four in which HF replaces a borate's OH, and 6 (47%) off on average for the rest."], "members": [{"member": "GeH₂(GeH₃)–H", "ωB97M-V": -356.8, "PBE0-D3(BJ)": -349.7, "r²SCAN-D4": -343.2, "LC-ωPBE-D3(BJ)": -358.4, "CCSD(T)": -363.6, "ωB97M-V in C-PCM": -346.5}, {"member": "GeH(GeH₃)F–H", "ωB97M-V": -379.2, "PBE0-D3(BJ)": -372.1, "r²SCAN-D4": -367.6, "LC-ωPBE-D3(BJ)": -380.7, "CCSD(T)": -386.6, "ωB97M-V in C-PCM": -370.3}, {"member": "Ge(GeH₃)F₂–H", "ωB97M-V": -389.4, "PBE0-D3(BJ)": -382.1, "r²SCAN-D4": -378.7, "LC-ωPBE-D3(BJ)": -390.3, "CCSD(T)": -397.7, "ωB97M-V in C-PCM": -381.7}], "agreement": {"margin": 4.0, "all methods": {"on_each_member's_sign": {"agree": 3, "disagree": 0}, "on_each_pair's_order": {"agree": 3, "disagree": 0}}, "PBE0-D3(BJ) against ωB97M-V": {"on_each_member's_sign": {"agree": 3, "disagree": 0}, "on_each_pair's_order": {"agree": 3, "disagree": 0}, "mean_difference": 7.17, "mean_absolute_difference_as_percent_of_the_mean_size": 1.9, "mean_absolute_difference_in_changes_between_members_as_percent_of_their_mean_size": 0.6}, "r²SCAN-D4 against ωB97M-V": {"on_each_member's_sign": {"agree": 3, "disagree": 0}, "on_each_pair's_order": {"agree": 3, "disagree": 0}, "mean_difference": 12.0, "mean_absolute_difference_as_percent_of_the_mean_size": 3.2, "mean_absolute_difference_in_changes_between_members_as_percent_of_their_mean_size": 8.9}, "LC-ωPBE-D3(BJ) against ωB97M-V": {"on_each_member's_sign": {"agree": 3, "disagree": 0}, "on_each_pair's_order": {"agree": 3, "disagree": 0}, "mean_difference": -1.33, "mean_absolute_difference_as_percent_of_the_mean_size": 0.4, "mean_absolute_difference_in_changes_between_members_as_percent_of_their_mean_size": 2.1}, "CCSD(T) against ωB97M-V": {"on_each_member's_sign": {"agree": 3, "disagree": 0}, "on_each_pair's_order": {"agree": 3, "disagree": 0}, "mean_difference": -7.5, "mean_absolute_difference_as_percent_of_the_mean_size": 2.0, "mean_absolute_difference_in_changes_between_members_as_percent_of_their_mean_size": 4.6}, "ωB97M-V in C-PCM against ωB97M-V": {"on_each_member's_sign": {"agree": 3, "disagree": 0}, "on_each_pair's_order": {"agree": 3, "disagree": 0}, "mean_difference": 8.97, "mean_absolute_difference_as_percent_of_the_mean_size": 2.4, "mean_absolute_difference_in_changes_between_members_as_percent_of_their_mean_size": 8.0}}}]}